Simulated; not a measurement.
{"formula": "Ir5In7", "space_group": "I4mm", "property": "optical response and colour of a metal", "method": {"name": "r²SCAN", "program": "dft", "known_error": "In our tests on 21 metals, its reflectance near 633 nm missed the measured one by 4 percentage points in the median, but by 19 to 28 in copper, TiN and AuAl₂, and in an earlier test by 38 in VN."}, "notes": ["The spectrum is that of independent particles, without local fields or spin–orbit coupling. The free electrons' damping isn't calculated, but taken as 0.1 eV. The transitions between bands are smeared by 0.1 eV, and their lifetimes, which would smooth peaks and dips, are left out.", "A reflectance is a flat surface's at normal incidence, and the colour is that of its mirror reflection in daylight. They and ε are means over polarisations. The film is free-standing and has that mean ε, and the sunlight is AM1.5G. The sphere is far smaller than the wavelength, and a value for a range is a mean over photon energy.", "The lowest plasmon is taken as the first energy at which ε₁ rises through zero with an ε₂ under 2, or under 5 if that zero is sharp. The strongest peak of energy loss can lie far higher. Over 8 eV ε₁ often grazes zero, so the plasmon can be many eV wide, and another zero could have counted. Its energy hasn't been tested against measurement."], "structure": {"cell": {"a": 8.724, "c": 6.305}, "sites": [["Ir", "2a", 0, 0, 0], ["Ir", "8d", 0.2369, 0, 0.2783], ["In", "2a", 0, 0, 0.5843], ["In", "4b", 0, 0.5, 0.0428], ["In", "8c", 0.2178, 0.2178, 0.9502]], "relaxed_in": "r²SCAN", "starting_structure": "a calculated one, made by putting other elements into a structure from the Materials Project or the Crystallography Open Database and relaxing it with the learned potential PET-OMat"}, "values": {"unscreened_plasma_energy_of_free_electrons_eV": 3.01, "least_unscreened_plasma_energy_over_polarisations_eV": 1.84, "polarisation_of_plasmon_and_onset": "across c", "lowest_plasmon_eV": 12.82, "interband_onset_eV": null, "reflectance_percent": {"450 nm": 47, "550 nm": 51, "633 nm": 56, "650 nm": 58}, "permittivity_at_633_nm": {"ε1": -4.2, "ε2": 18}, "interband_ε2": {"0.5 eV": 70, "0.75 eV": 51, "1 eV": 35, "1.25 eV": 28, "1.5 eV": 25, "2 eV": 17, "3 eV": 10, "5 eV": 9.8}, "plasmonic_quality_−ε1/ε2_at_633_nm": 0.23, "colour_CIELAB": {"L*": 77, "a*": 1, "b*": 5, "C*": 5}, "sunlight_absorbed_by_an_opaque_piece_percent": 42, "daylight_through_a_10_nm_film_percent": 28, "width_of_hyperbolic_range_eV": 0.0, "absorption_of_a_small_sphere_in_water_um2_per_um3": {"400 to 700 nm": 19, "700 to 1350 nm": 5.3}, "mean_interband_ε2_from_800_to_2500_nm": 40}, "ground_state": {"method": "r²SCAN", "program": "dft", "energy_above_hull_meV_per_atom": 51, "magnetic_order": "none"}, "notes_on_the_results": {"notes": ["The free electrons' plasma energy is 3.01 eV (3.4 across c and 1.8 along c). The plasmon is given for light polarised across c, where the crystal conducts best. That polarisation's ε₁ first rises through zero at 2.43 eV, but with an ε₂ of 12 that is too damped to count as a plasmon. The lowest zero that is sharp, or has little loss, is the plasmon at 12.82 eV.", "For light polarised across c, the ε₂ of the transitions between bands is already over 1 at 0.3 eV, the lowest energy that is looked at, so no onset is given. A clear window, in which it stays under 1 just above the plasmon, is looked for only where the plasmon lies under 5 eV.", "At 633 nm, depending on the polarisation, it reflects 53% across c and 63% along c, a contrast of 9 points by the unrounded values.", "The absorption of a small sphere of it in water has no strong, clear peak between 0.5 and 5 eV, but rises to 45 μm² per μm³ by 5 eV. The sphere's plasmon needs ε₁ near −3.5 and a small ε₂.", "From 0.3 eV, the lowest energy that is looked at, to 1.81 eV, ε₁ is negative for one polarisation and positive for another, and that is the widest of several such stretches. But to count as hyperbolic it has to be larger in size than ε₂ in both, and no such range is 0.05 eV wide. Within that stretch it comes nearest at 0.32 eV, where ε is −106 + 160i across c and 35 + 51i along c."]}, "run_times": {"this_property": ["r²SCAN single point with independent-particle optics (12 atoms, 256 k-points, 128-point k-mesh for the optics, 184 bands, k·p interpolation between the k-points): 2.0 min on 4 vCPUs (AMD EPYC)."]}}